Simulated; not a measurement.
{"formula": "BiGa2AlO6", "space_group": "C2/c", "property": "dielectric response", "method": {"name": "r²SCAN perturbation theory, at 0 K", "program": "dft", "known_error": "In our tests of r²SCAN on salts of Pb or Bi, without spin–orbit coupling, the static permittivity was typically 17% from the measured one and up to 68% (12 crystals), and no electronic permittivity under 10 was compared with a measurement."}, "notes": ["The indices and the reflectance, at normal incidence, hold well below the gap and above the vibrations, and the polarisability is by Clausius and Mossotti's relation. A single permittivity is a mean over directions, and the single index and the reflectance follow from the mean electronic permittivity. The principal indices are listed lowest first, and the birefringence is their spread.", "Tensors have x along a and y in the plane of a and b, and a Born tensor is that of the atom at its site's listed position, with a row for each direction of the field. An element's sites are numbered in the structure's order.", "The listed frequencies are harmonic, at Γ and transverse, with each degenerate set given once, and a negative one is imaginary. Stability away from Γ wasn't calculated.", "The remaining notes are on the crystal's structure and ground state.", "With spin–orbit coupling a gap in r²SCAN is usually too narrow, so it needn't be nearer the real one than the gap without."], "caution": "Some of these results are doubtful; see the notes after them.", "values": {"static_permittivity": 23.4, "electronic_permittivity": 3.85, "ionic_permittivity": 19.6, "refractive_index": 1.96, "principal_refractive_indices": [1.922, 1.953, 2.008], "birefringence": 0.087, "reflectance_below_the_gap": 0.105, "electronic_polarisability_Å3_per_formula_unit": 15.7, "static_permittivity_tensor": [[11.6, 0, -3.5], [0, 31.6, 0], [-3.5, 0, 27.1]], "electronic_permittivity_tensor": [[3.74, 0, -0.12], [0, 3.82, 0], [-0.12, 0, 3.98]], "born_charges_e": [{"site": "Bi", "mean": 4.42, "tensor": [[4.18, 0, -0.65], [0, 4.48, 0], [-0.72, 0, 4.59]]}, {"site": "Ga", "mean": 2.88, "tensor": [[3.09, 0.44, 0.18], [0.37, 2.6, -0.45], [0.11, -0.55, 2.95]]}, {"site": "Al", "mean": 2.68, "tensor": [[2.48, 0, -0.67], [0, 2.46, 0], [-0.22, 0, 3.11]]}, {"site": "O1", "mean": -2.13, "tensor": [[-2.13, -0.55, 0.57], [-0.59, -1.9, -0.47], [0.52, -0.33, -2.35]]}, {"site": "O2", "mean": -2.21, "tensor": [[-2.41, 0.17, -0.16], [0.09, -1.93, 0.57], [-0.1, 0.45, -2.28]]}, {"site": "O3", "mean": -2.1, "tensor": [[-1.89, -0.46, 0.08], [-0.39, -2.24, -0.82], [-0.06, -0.88, -2.17]]}], "infrared_active_frequencies_cm-1": [68, 68, 106, 141, 173, 181, 197, 218, 223, 241, 255, 284, 304, 354, 377, 414, 463, 473, 490, 508, 532, 637, 650, 829, 833, 881, 907], "permittivity_that_each_adds": [4.59, 7.51, 0.68, 0.72, 0.22, 1.53, 0.06, 0.3, 0.33, 0.73, 0.02, 0.55, 0.17, 0.19, 0.46, 0.4, 0.02, 0.0, 0.09, 0.05, 0.3, 0.23, 0.17, 0.02, 0.17, 0.04, 0.06], "other_optical_frequencies_cm-1": [-22, 49, 75, 88, 100, 103, 149, 156, 168, 209, 222, 227, 248, 277, 292, 328, 338, 418, 421, 448, 472, 479, 538, 594, 636, 655, 809, 843, 877, 892], "highest_polar_longitudinal_frequency_cm-1": 937}, "structure": {"cell": {"a": 11.132, "b": 8.834, "c": 6.272, "beta": 118.82}, "sites": [["Bi", "4e", 0, 0.2172, 0.25], ["Ga", "8f", 0.2034, 0.4414, 0.1716], ["Al", "4e", 0, 0.8258, 0.25], ["O", "8f", 0.0979, 0.2777, 0.0137], ["O", "8f", 0.112, 0.0778, 0.6749], ["O", "8f", 0.1553, 0.417, 0.4237]], "relaxed_in": "r²SCAN", "starting_structure": "a calculated one from the Alexandria database"}, "ground_state": {"method": "r²SCAN", "program": "dft", "energy_above_hull_meV_per_atom": 117, "magnetic_order": "none"}, "notes_on_the_results": {"notes": ["Of the 19.6 that the ions add to the mean permittivity, 7.51 comes from the vibration at 68 cm⁻¹ (kinetic energy 43% Bi, 35% O and 16% Ga) and 4.59 from that at 68 cm⁻¹ (39% O, 35% Bi and 25% Ga).", "The lowest optical vibration's kinetic energy is 54% O, 34% Ga and 10% Bi, and the highest one's 79% O and 20% Al.", "The lowest frequency is too near zero to tell whether the crystal would distort, since for such a vibration a real one under 26 cm⁻¹ can't be told from an imaginary one.", "By site, the lowest vibration's kinetic energy is 35% O2, 34% Ga, 12% O3 and 10% Bi.", "The structure's symmetry forbids piezoelectricity.", "The remaining notes are on the crystal's structure and ground state.", "Without spin–orbit coupling, a wide gap in r²SCAN of an oxide of Bi is typically within about 10% of the measured edge of absorption."]}, "run_times": {"this_property": ["r²SCAN DFPT Γ-point phonons, permittivity and Born charges with their ground state (20 atoms, 36 k-points, further k-points of its own for the field's response): 74 s on 16 vCPUs (Intel Xeon)."]}}